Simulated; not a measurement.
{"fragment": "O2", "formula": "O2", "covered_by": "acac*, 3 in the cell, or 1.7 a nm²", "abbreviations": {"acac": "acetylacetonate, C5H7O2"}, "face": "Rh(211)", "about": "Part of a network of reactions for the thermal atomic layer deposition of Rh on itself. The slab was cut from the crystal at rev-vdW-DF2's lattice (a = 3.811 Å), and is 8.4 Å thick, with its lowest 50% of atoms held. It has (111) terraces three atoms wide, between (100) steps. In rev-vdW-DF2's tests of this slab with Cl, CO and an adatom, a finer k-mesh than the energies' moved an energy of adsorption by up to 0.02 eV (1.3%), a wider cell (where the site was the same) by 0.006 eV (0.4%), and more held layers by 0.03 eV (1.7%), where the percentages are of those energies' mean size. The clean slab has no moment in rev-vdW-DF2, but r²SCAN+rVV10 has a magnetic state that is 2 meV an atom lower, which isn't used.", "method": "Plane-wave PAW DFT in our DFT code. rev-vdW-DF2 made the structures and vibrations, from starts that learned potentials proposed, and r²SCAN+rVV10, optB88-vdW and RPBE are single points on those structures. optB88-vdW is close kin to rev-vdW-DF2, so their agreement shows little. RPBE has no dispersion, so it binds large fragments too weakly, to the slab and to each other. A star marks what is adsorbed. Energies are electronic, with no zero-point energy unless they say so. PET-MAD ran with D3 dispersion. The slab is Rh120, with its lowest 60 atoms held, in a cell of 1.78 nm² by 25 Å, with a dipole correction. Its k-mesh is 2×2 shifted for structures and 2×2 shifted for energies, which are extrapolated from a Gaussian smearing of 0.2 eV. Each energy had a search for lower electronic states. rev-vdW-DF2's also tested for a magnet, and the other methods have spin only where it found one. In a bond or a structure the slab's atoms are marked (s) and the layer's (l), and z is from the slab's highest atom under the layer alone. Atoms count as bonded within 1.22 times the sum of their covalent radii plus 0.1 Å, and hollows of different stacking aren't told apart. Wavenumbers are with the slab held still, so by the reduced mass the stretch of a bond to one of its atoms is too low, by up to about half where that atom is much the lighter. The layer is held still too, so the stretch of a heavy atom's bond to one of its light atoms can be several times too low. The layer's copies are spectators, and whatever the equation names is added to them. Every structure has that same count, which stay whole on the slab but are arranged anew, and its energy is taken against the layer alone, as its own search arranged it, which needn't be the lowest way. What is added can squeeze the spectators into the rest of a small cell, which can cost more than on a wide face at this coverage. Only a metal atom that is added, bare or in a complex, may bond to spectators, and not if one of its ligands is their like. Any other bond to one counts as another species, and so as another step. Whether such a layer would form, or last at a process's temperature, isn't tested here.", "the_layer_alone_in_rev-vdW-DF2": {"copies_by_their_bonds": {"C to 1 Rh (×2); O to 1 Rh (×2)": 2, "C to 1 Rh (×3); O to 1 Rh (×2)": 1}}, "known_errors": ["Against 9 binding energies of H, O and small molecules on Ru, Rh and Ir, derived from measurements, the mean absolute error was 0.33 eV (29% of the mean size) in rev-vdW-DF2, 0.49 (43%) in r²SCAN+rVV10, 0.33 (29%) in optB88-vdW and 0.29 (25%) in RPBE. In rev-vdW-DF2, all of them were too strong. RPBE's error is mostly that of NH₃ and two alkanes, which it binds too weakly or not at all. In rev-vdW-DF2, 7 differences between them of over 0.2 eV (0.61 on average) were 25% off, and 100% had the right sign. So rev-vdW-DF2 missed our pass mark (0.2 eV and 25%, with differences under 50% off and 85% right in sign). Trends between faces are barely tested. No measured case had a halogen, a precursor or a large ligand, or was on Mo or a compound.", "That check is of clean faces. Among spectators only two values were checked, water's binding among O on Ru and CO's barrier to burning among O on Rh (with 0.44 of a layer, against the measured 0.5), and the mean absolute error was 0.18 eV (20% of the mean size) in rev-vdW-DF2, 0.33 (37%) in r²SCAN+rVV10, 0.18 (21%) in optB88-vdW and 0.27 (30%) in RPBE. These are too few for a pass.", "A lower arrangement may exist. A fragment that is no step's reactant has seldom had such a start.", "Of 161 random states and tops on covered faces, a search twice as long from another seed found one lower by over 0.1 eV for 29 (18%), by 1.12 eV at most, and only a higher one for 25. It found one for 1 of the 2 that had none.", "In 14 random cases with no spin in the narrower cells, VASP's r²SCAN+rVV10 gave the saddles' heights over their two ends within 0.008 eV of this program's on average (1.0% of their mean size), and 0.04 eV at worst."], "search": "The learned potential PET-MAD relaxed 56 starts, and then 32 changes to the lowest. The starts brought the free molecule down onto the layer or into a hole in it, or took its poses from the clean face, so a lower form may lie behind a barrier. Some were set aside, as it bonded to a spectator (4 starts); it broke up (4 starts). Another learned potential relaxed the lowest again. DFT relaxed 4 of the proposed structures.", "reaction": "O2(g) → O2*", "its_energy_eV": {"covered": {"rev-vdW-DF2": -2.26, "r²SCAN+rVV10": -2.19, "optB88-vdW": -2.3, "RPBE": -1.64, "range": "0.66 eV, 31% of their mean size (0.11 eV without RPBE)", "signs": "agree"}}, "in_rev-vdW-DF2": {"bonded": "O to 1 Rh (×2)", "bonds_to_the_slab_Å": {"O1–Rh(s)": [1.93], "O2–Rh(s)": [1.93]}, "own_bonds_Å": {"O1–O2": 1.39}, "bader_charge_e": -0.67, "bader_charges_e": {"O1": -0.34, "O2": -0.33}, "work_function_eV": {"the_layer_alone": 4.52, "with_it": 4.68}, "wavenumbers_cm-1": "68 230 245 449 510 763", "to_the_nearest_spectators_Å": ["O2–H(l) 3.19", "O1–H(l) 3.57", "O2–H(l) 3.73"], "structure_Å": "O1 0.00 0.00 1.73; O2 0.26 -1.36 1.73; Rh(s) -0.65 0.53 0.00; Rh(s) -0.13 -2.08 -0.01; H(l) 2.45 -3.65 2.11; H(l) 2.53 2.38 2.56; H(l) 3.95 -1.86 2.01"}, "notes": ["So that value says nothing of the layer's effect, and isn't given."], "doubts": ["Some of these results are doubtful; see the notes after them."], "notes_on_the_results": {"doubts": ["In rev-vdW-DF2 1 of 4 starts of O2* didn't stay as they were. The lowest of those became 2 O*, 1.90 eV below the given state, which may be short-lived."]}, "run_times": ["a search for a fragment's layers with the learned potential PET-MAD (260 atoms): 11,988 s on 16 vCPUs (AMD EPYC).", "anneals by molecular dynamics, and relaxations with a learned potential, and not DFT (162 atoms): 139 s on one shared H100.", "relaxations with a learned potential, and not DFT, 2 runs (162 to 164 atoms): 3 s each on one shared H100.", "rev-vdW-DF2 relaxation of a slab in our DFT code, 8 runs (162 to 164 atoms): 449 to 1,973 s each on 16 vCPUs (AMD EPYC, Intel Xeon).", "rev-vdW-DF2 single point on a slab in our DFT code, with a search for lower electronic states, 4 runs (162 to 164 atoms): 250 to 752 s each on 16 vCPUs (AMD EPYC, Intel Xeon).", "a search for a fragment's poses with the learned potential PET-MAD (122 atoms): 332 s on 16 vCPUs (Intel Xeon).", "a search for a fragment's poses among spectators with the learned potential PET-MAD (164 atoms): 608 s on 16 vCPUs (Intel Xeon).", "r²SCAN+rVV10 single point on a slab in our DFT code, with a search for lower electronic states, 2 runs (162 to 164 atoms): 279 to 286 s each on 16 vCPUs (AMD EPYC).", "optB88-vdW single point on a slab in our DFT code, with a search for lower electronic states, 2 runs (162 to 164 atoms): 96 to 106 s each on 16 vCPUs (AMD EPYC).", "RPBE single point on a slab in our DFT code, with a search for lower electronic states, 2 runs (162 to 164 atoms): 103 to 128 s each on 16 vCPUs (Intel Xeon).", "rev-vdW-DF2 force constants of an adsorbate by finite differences in our DFT code (164 atoms): 1,400 s on 16 vCPUs (Intel Xeon)."]}